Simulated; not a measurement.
{"step": "CHCHCHCHCH* → CHCHCH* + C2H2*", "face": "MnP-type RhSi(011)", "about": "Part of a network of reactions for the thermal atomic layer deposition of RhSi on itself. The slab was cut from the crystal at rev-vdW-DF2's lattice (a = 5.570, b = 3.107, c = 6.393 Å), and is 7.0 Å thick, with its lowest 50% of atoms held and Si outermost. In rev-vdW-DF2 it had the lowest surface energy of 38 endings of 9 low-index faces that aren't polar, each in its smallest cell, at chemical potentials midway between those of the film's equilibria with its two neighbouring solids. In rev-vdW-DF2's tests of this slab with Cl, CO and an adatom, a finer k-mesh than the energies' moved an energy of adsorption by up to 0.02 eV (1.2%), and more held layers by 0.05 eV (3.8%), where the percentages are of those energies' mean size. The film is taken to be this form of the crystal, though it may grow in another, or be amorphous.", "method": "Plane-wave PAW DFT in our DFT code. rev-vdW-DF2 made the structures and vibrations, from starts that learned potentials proposed, and r²SCAN+rVV10, optB88-vdW and RPBE are single points on those structures. optB88-vdW is close kin to rev-vdW-DF2, so their agreement shows little, and RPBE has no dispersion, so it binds large fragments too weakly. A star marks what is adsorbed. Each fragment is alone in its cell on a clean face, where a film that grows is crowded and rough. Energies are electronic, with no zero-point energy unless they say so. The slab is Rh48Si48, with its lowest 48 atoms held, in a cell of 1.58 nm² by 22.5 Å, with a dipole correction. Its k-mesh is 2×2 shifted for structures and 2×2 shifted for energies, which are extrapolated from a Gaussian smearing of 0.2 eV. Each energy had a search for lower electronic states. rev-vdW-DF2's also tested for a magnet, and the other methods have spin only where it found one. Wavenumbers are with the slab held still, so by the reduced mass the stretch of a bond to one of its atoms is too low, by up to about half where that atom is much the lighter. Reactants and products are each at their lowest found, and apart, from runs that aren't among those timed here. Atoms count as bonded within 1.22 times the sum of their covalent radii plus 0.1 Å, and hollows of different stacking aren't told apart.", "search": "The learned potential PET-MAD began 18 scans and 40 guesses with the bonds half made, and refined the lowest, which it also tried at 24 other places. Another learned potential climbed from 32 copies of the lowest tops. DFT tried 3 of the lowest paths, and a lower one may exist. Moves between sites and conformers are taken to be faster than the step. One calculator jumped between all these structures, which is the likely cause of any warning on its trajectory's energy.", "known_errors": ["Against 15 barriers of small molecules on Ru, Rh, Ir and NiAl, derived from measurements (three are those of functionals that match molecular beams, one of them RPBE), the mean absolute error was 0.41 eV (46% of the mean size) in rev-vdW-DF2, 0.50 (55%) in r²SCAN+rVV10, 0.35 (39%) in optB88-vdW and 0.16 (18%) in RPBE. On average rev-vdW-DF2 put the 7 from the gas 0.56 eV (77%) too low, the 5 splittings on the surface 0.29 eV (31%) too low and the 3 recombinations 0.28 eV (22%) too high. In rev-vdW-DF2, 29 differences between them of over 0.2 eV (0.87 on average) were 58% off, and 86% had the right sign. So rev-vdW-DF2 missed our pass mark (0.2 eV and 25%, with differences under 50% off and 85% right in sign). RPBE met it. Trends between faces are barely tested. No measured case had a halogen, a precursor or a large ligand, or was on Mo or a silicide.", "A random 162 steps were searched again on PET-MAD alone, about three times as hard and from another seed. In rev-vdW-DF2 its top was over 0.1 eV lower (about 14% of a typical barrier) in 24, and that much higher in 11. Only 10 of the lower ones were converged saddles that lead to the products, and those were at most 0.5 eV lower.", "As a test of the program alone, VASP made r²SCAN+rVV10 single points on the same structures for 1099 steps of smaller fragments without spin. Its barriers differed from our DFT code's by a mean 0.004 eV (0.6% of their mean size), and by at most 0.03."], "outcome": "The top is a saddle that was converged on DFT's forces, with a negative curvature along its mode. DFT relaxations from its two sides gave the structures before and after it. Those could stop at 0.05 eV/Å, so either may be a shelf and no true minimum.", "top_above_the_reactants_eV": {"rev-vdW-DF2": 1.25, "r²SCAN+rVV10": 1.38, "optB88-vdW": 1.17, "RPBE": 1.08, "range": "0.30 eV, 25% of their mean size (0.21 eV without RPBE)"}, "reaction_energy_eV": {"rev-vdW-DF2": -0.05, "r²SCAN+rVV10": -0.1, "optB88-vdW": -0.14, "RPBE": -0.36, "range": "0.31 eV, 191% of their mean size (0.09 eV without RPBE)", "signs": "agree"}, "rates": {"about": "By transition-state theory, at kT/h over the highest in free energy of the top and the two sides, with no tunnelling, diffusion or count of equivalent paths. Where two fragments meet, a constant is per site, and is to be multiplied by both coverages. The adsorbate's atoms vibrate harmonically on a rigid slab, with imaginary modes and those under 50 cm⁻¹ raised to that, which understates the entropy of what is loosely bound.", "°C": [200, 300, 400], "forward": {"rev-vdW-DF2_zero_point_change_to_the_top_eV": -0.1, "rev-vdW-DF2_prefactor_over_the_top_at_300_°C_per_s": "1.3e+13", "log10_rate_constant_per_s": {"rev-vdW-DF2": [0.7, 3.0, 4.5], "r²SCAN+rVV10": [-0.6, 1.9, 3.6], "optB88-vdW": [1.6, 3.7, 5.2], "RPBE": [2.5, 4.4, 5.8], "range": [3.1, 2.5, 2.2], "range_without_RPBE": [2.2, 1.8, 1.6]}}, "backward": {"rev-vdW-DF2_zero_point_change_to_the_top_eV": -0.04, "rev-vdW-DF2_prefactor_over_the_top_at_300_°C_per_s": "5.4e+12", "log10_rate_constant_per_s": {"rev-vdW-DF2": [-0.8, 1.5, 3.2], "r²SCAN+rVV10": [-2.6, 0.1, 2.0], "optB88-vdW": [-0.9, 1.5, 3.2], "RPBE": [-2.3, 0.4, 2.2], "range": [1.8, 1.4, 1.2], "range_without_RPBE": [1.8, 1.4, 1.2]}}}, "in_rev-vdW-DF2": {"apart": {"CHCHCHCHCH*": "C to 1 Rh and 1 Si (×2); C to 1 Rh; C to 1 Si", "C2H2*": "C to 1 Rh and 1 Si (×2)", "CHCHCH*": "C to 1 Si; C to 1 Rh and 1 Si"}, "along_the_path": {"before": {"eV_against_the_top_on_the_structures_mesh": -0.44, "parting_C5–C7_Å": 1.59, "bonded": "C to 1 Si (×2); C to 1 Rh; C to 1 Rh and 1 Si"}, "top": {"eV_against_the_top_on_the_structures_mesh": 0.0, "parting_C5–C7_Å": 2.14, "bonded": "C to 1 Si (×2); C to 1 Rh; C to 1 Rh and 1 Si"}, "after": {"eV_against_the_top_on_the_structures_mesh": -0.91, "parting_C5–C7_Å": 3.23, "bonded": "C to 1 Si; C to 2 Rh; C to 1 Rh and 1 Si (×2)"}}, "at_the_top": {"bonds_to_the_slab_Å": {"C1–Si(s)": [1.86], "C5–Rh(s)": [2.08], "C7–Si(s)": [1.88], "C9–Si(s)": [1.91], "C9–Rh(s)": [2.21]}, "own_bonds_Å": {"C1–C3": 1.36, "C3–C5": 1.45, "C7–C9": 1.46}, "bader_charge_e": -2.15, "bader_charges_e": {"C1": -0.71, "C3": -0.02, "C5": -0.2, "C7": -0.68, "C9": -0.74}, "work_function_eV": {"clean": 4.84, "with_it": 4.54}, "d_band_centre_of_the_bonded_atoms_when_clean_eV": -2.06, "largest_move_of_a_slab_atom_Å": 0.36, "wavenumbers_cm-1": "349i 125 209 215 306 392 405 439 530 531 624 688 719 760 788 891 929 994 1028 1083 1087 1177 1185 1293 1476 2970 2973 3003 3005 3060", "structure_Å": "C1 0.00 0.00 2.04; H2 -0.14 -0.69 2.88; C3 0.12 1.34 2.28; H4 0.06 1.71 3.31; C5 0.31 2.33 1.24; H6 -0.13 3.31 1.47; C7 2.23 3.15 1.72; H8 2.11 2.88 2.78; C9 2.42 4.55 1.36; H10 1.86 5.29 1.95; Si(s) 0.04 -0.53 0.26; Rh(s) 0.30 1.74 -0.75; Si(s) 2.66 2.09 0.23; Rh(s) 1.77 4.24 -0.73; Si(s) 3.82 5.23 0.26"}}, "run_times": ["a search for a fragment's poses with the learned potential PET-MAD (106 atoms): 567 s on 16 vCPUs (AMD EPYC).", "a search for a step's saddles with the learned potential PET-MAD (106 atoms): 631 s on 16 vCPUs (AMD EPYC).", "rev-vdW-DF2 search for a saddle and its ends in our DFT code, with the learned potential PET-MAD choosing the steps (106 atoms): 2,082 s on 16 vCPUs (Intel Xeon).", "rev-vdW-DF2 relaxation of a slab in our DFT code (96 atoms): 34 s on 16 vCPUs (AMD EPYC).", "rev-vdW-DF2 single point on a slab in our DFT code, with a search for lower electronic states, 3 runs (96 to 106 atoms): 20 to 235 s each on 16 vCPUs (AMD EPYC).", "r²SCAN+rVV10 single point on a slab in our DFT code, with a search for lower electronic states, 2 runs (96 to 106 atoms): 98 to 1,041 s each on 16 vCPUs (AMD EPYC, Intel Xeon).", "optB88-vdW single point on a slab in our DFT code, with a search for lower electronic states, 2 runs (96 to 106 atoms): 34 to 52 s each on 16 vCPUs (AMD EPYC).", "RPBE single point on a slab in our DFT code, with a search for lower electronic states, 2 runs (96 to 106 atoms): 19 to 28 s each on 16 vCPUs (AMD EPYC).", "searches for saddles and their ends with a learned potential, and not DFT (106 atoms): 16 s on one shared H100.", "rev-vdW-DF2 force constants of an adsorbate by finite differences in our DFT code, 2 runs (106 atoms): 538 to 1,460 s each on 16 vCPUs (AMD EPYC, Intel Xeon)."]}